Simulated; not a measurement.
{"formula": "Al11S16", "space_group": "P-4m2", "property": "electric field gradients and quadrupole couplings", "method": {"name": "r²SCAN", "program": "dft", "known_error": "In our tests on 74 crystals, 83 quadrupole couplings of various elements lay typically 10% from the measured ones, and within 25% four times in five, though small ones can be far off."}, "notes": ["The gradients are for atoms at rest. Vzz is the tensor's principal value of largest size. A coupling is the size of eQVzz/h, for the isotope's tabulated quadrupole moment Q (Stone, IAEA, INDC(NDS)-0833, 2021). A site's number counts its element's sites in the structure's order."], "caution": "Some of these results are doubtful; see the notes after them.", "values": {"sites": {"Al1": {"Vzz_1e21_V_per_m2": 0.07, "asymmetry": 0.0, "Vzz_axis": "along c", "isotope": "27Al", "quadrupole_coupling_size_MHz": 0.234, "highest_NQR_line_MHz": 0.07}, "Al2": {"Vzz_1e21_V_per_m2": 0.7, "asymmetry": 0.93, "Vzz_axis": "at right angles to c", "isotope": "27Al", "quadrupole_coupling_size_MHz": 2.49, "highest_NQR_line_MHz": 0.665}, "Al3": {"Vzz_1e21_V_per_m2": 1.3, "asymmetry": 0.44, "Vzz_axis": "towards a neighbouring S", "isotope": "27Al", "quadrupole_coupling_size_MHz": 4.61, "highest_NQR_line_MHz": 1.33}, "Al4": {"Vzz_1e21_V_per_m2": -1.38, "asymmetry": 0.01, "Vzz_axis": "towards a neighbouring S", "isotope": "27Al", "quadrupole_coupling_size_MHz": 4.89, "highest_NQR_line_MHz": 1.47}, "S1": {"Vzz_1e21_V_per_m2": 5.57, "asymmetry": 0.1, "isotope": "33S", "quadrupole_coupling_size_MHz": 9.35, "highest_NQR_line_MHz": 4.68}, "S2": {"Vzz_1e21_V_per_m2": 5.38, "asymmetry": 0.12, "isotope": "33S", "quadrupole_coupling_size_MHz": 9.03, "highest_NQR_line_MHz": 4.53}, "S3": {"Vzz_1e21_V_per_m2": -4.26, "asymmetry": 0.19, "isotope": "33S", "quadrupole_coupling_size_MHz": 7.14, "highest_NQR_line_MHz": 3.59}, "S4": {"Vzz_1e21_V_per_m2": 5.46, "asymmetry": 0.05, "isotope": "33S", "quadrupole_coupling_size_MHz": 9.16, "highest_NQR_line_MHz": 4.58}}}, "structure": {"cell": {"a": 7.042, "c": 9.979}, "sites": [["Al", "1a", 0, 0, 0], ["Al", "2g", 0, 0.5, 0.2547], ["Al", "4j", 0.2715, 0, 0.3753], ["Al", "4k", 0.2506, 0.5, 0.8644], ["S", "4j", 0.2314, 0, 0.6182], ["S", "4j", 0.2625, 0, 0.1291], ["S", "4k", 0.2398, 0.5, 0.6334], ["S", "4k", 0.2626, 0.5, 0.1156]], "relaxed_in": "r²SCAN", "starting_structure": "a guess, made by putting other elements into another crystal's structure, and relaxing or resizing it with learned potentials"}, "ground_state": {"method": "r²SCAN", "program": "dft", "energy_above_hull_meV_per_atom": 30, "magnetic_order": "none"}, "notes_on_the_results": {"notes": ["At Al1, a coarser mesh of k-points changes the gradient by 15%.", "By Löwdin's projections, Al2's p orbital along the axis of Vzz holds 0.51 electrons, and the two across it 0.54 each on average; Al3's p orbital along the axis of Vzz holds 0.53 electrons, and the two across it 0.57 each on average; Al4's p orbital along the axis of Vzz holds 0.58 electrons, and the two across it 0.54 each on average. These counts move charge from anions to cations, so they compare only between sites with like neighbours, and to about 0.03 electron. In our tests an imbalance of under 0.2 electron followed the gradient poorly.", "At S1, S2, S3 and S4, a coarser mesh of k-points may change the gradient by up to a quarter, or by 0.04 × 10²¹ V/m² where it is small.", "Where the asymmetry is near 1, Vzz's sign and axis say little.", "The remaining notes are on the crystal's structure and ground state.", "The ground state's Fermi level lies about 0.6 eV above a gap of about 2.1 eV, with 1 electron between them for every 27 atoms."]}, "run_times": {"this_property": ["r²SCAN single point with electric field gradients, 2 runs (27 atoms): 9 s (108 k-points) and 18 s (216 k-points) on 16 vCPUs (AMD EPYC).", "r²SCAN single point (27 atoms, 245 k-points): 20 s on 16 vCPUs (AMD EPYC).", "Together these used 13 vCPU-minutes."]}}